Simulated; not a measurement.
{"formula": "Ga2O3", "space_group": "C2/m", "property": "point defect", "of": {"defect": "Au on Ga's site", "site": ["Ga", "4i", 0.3413, 0, 0.1855]}, "method": {"name": "HSE06 supercell at one k-point, with the atoms relaxed from where r²SCAN left them after a search in PBEsol, and corrected for its size, with r²SCAN's changes of energy in a larger supercell of 160 atoms", "program": "VASP 6.6.1, with our DFT code for the band gap and the permittivities, and pydefect 0.10.1 for the correction", "known_error": "Twelve levels of V to Ni in five semiconductors, none an oxide or halide, lay 0.2 eV too near the valence band on average and up to 0.75; those tests had no larger supercell, no relaxation in the hybrid and no 4d or 5d guest. This method failed a later check on impurities of many sorts, though it would have passed without the cases in Ge. It missed 11 of 52 measured levels, and we allowed at most a fifth. With each missed one put at a band edge, it was off by 17% of the gap on average, and a guess of mid-gap by 24%. That leaves out 54 more, which it hadn't settled or hadn't been run for. Of the 33 in hosts other than Ge it missed 2, and was off by 9%, against that guess's 24%."}, "notes": ["Spin–orbit coupling is left out, though it is strong in the 5d shell of Au, so any level or spin that involves that shell is less sure.", "The remaining notes are on the crystal's structure and ground state.", "The gap in r²SCAN is typically 20 to 30% too narrow, by our tests."], "caution": "Some of these results are doubtful; see the notes after them.", "values": {"host_band_gap_eV": 4.21, "stable_charges": [2, 1, 0, -1, -2], "transition_levels": [{"charges": "+2/+1", "above_valence_band_eV": 1.31, "below_conduction_band_eV": 2.89}, {"charges": "+1/0", "above_valence_band_eV": 2.01, "below_conduction_band_eV": 2.2}, {"charges": "0/-1", "above_valence_band_eV": 3.2, "below_conduction_band_eV": 1.01}, {"charges": "-1/-2", "above_valence_band_eV": 3.62, "below_conduction_band_eV": 0.59}], "capture_of_a_carrier": {"charge_before": 1, "captures": "electron", "zero_phonon_line_eV": 2.2, "relaxation_energy_eV": 1.24, "mean_phonon_energy_meV": 63, "huang_rhys_factor": 19.5, "classical_barrier_to_nonradiative_capture_eV": 0.19, "emission_peak_if_radiative_eV": 0.96, "emission_width_at_300_K_eV": 0.72}}, "structure": {"cell": {"a": 12.255, "b": 3.039, "c": 5.808, "beta": 103.81}, "sites": [["Ga", "4i", 0.0905, 0, 0.2948], ["Ga", "4i", 0.3413, 0, 0.1855], ["O", "4i", 0.1642, 0, 0.6092], ["O", "4i", 0.1733, 0, 0.0635], ["O", "4i", 0.4963, 0, 0.7562]], "relaxed_in": "r²SCAN", "starting_structure": "a measured one from the Crystallography Open Database"}, "ground_state": {"method": "r²SCAN", "program": "our DFT code", "energy_above_hull_meV_per_atom": 0, "magnetic_order": "none"}, "notes_on_the_results": {"notes": ["Charges from +2 to −2 were calculated, in a supercell of 80 atoms whose images lie 9.5 Å apart. There, at one mean-value k-point, away from Γ, VASP relaxed 63 defect structures with PBEsol, and then, with r²SCAN, the best at each charge that the defect held. A relaxation stops, often at its first step in the second functional, once it is predicted to gain under 4 meV more in the first or 8 meV in the second, and that gain is counted. One that runs out of steps may have up to 50 meV left. The size correction (after Kumagai and Oba) uses a static permittivity of 10.0 to 12.4 by axis. Each of two sites of Ga had its own search through the charges. The numbers here are for the site Ga2, on which the defect costs least in r²SCAN, to within 0.1 eV, in mid-gap.", "VASP then relaxed the perfect cell and five of the defect's structures in HSE06, on the same lattice. The perfect cell's atoms moved by up to 0.01 Å, which gained 0.03 eV, and the defect's structures were given the same moves beforehand. The valence-band top is the perfect cell's highest level, moved by r²SCAN's step from its k-point to the true top. The gap of 4.21 eV is HSE06's by our DFT code on r²SCAN's structure, plus the 0.03 eV by which relaxing widened it at the cell's k-point.", "With r²SCAN, VASP also relaxed the states that are stable or nearly so in a larger supercell, of 160 atoms whose images lie 12.2 Å apart, and corrected them likewise. That changed their energies by −0.02 eV at +2, 0.00 eV at +1, +0.04 eV at 0, 0.00 eV at −1 and −0.07 eV at −2. HSE06 wasn't run in that cell, and its energies at those charges are given the same changes.", "As the Fermi level rises through the gap, the defect's charge goes from +2 to +1, then 0, then −1, then −2. (+2/+1) lies 1.31 eV above the valence-band top and 2.89 eV below the conduction-band bottom. (+1/0) lies 2.01 eV above the valence-band top and 2.20 eV below the conduction-band bottom. (0/−1) lies 3.20 eV above the valence-band top and 1.01 eV below the conduction-band bottom. (−1/−2) lies 3.62 eV above the valence-band top and 0.59 eV below the conduction-band bottom.", "Counting from the valence-band top, the study from r²SCAN's energies, in HSE06's gap of 4.18 eV on r²SCAN's structure, has (+2/+1) at 1.45 eV; (+1/0) at 2.26 eV; (0/−1) at 3.27 eV; (−1/−2) at 3.55 eV.", "At a charge of 0, it has 4 O at 1.98 to 2.03 Å, where Ga had 6 O at 1.94 to 2.08 Å (of which 2 O are now 2.48 Å away). At a charge of −1, with one unpaired electron and 58% of the atoms' spin on one Au, it has 6 O at 2.08 to 2.50 Å, where Ga had 6 O at 1.94 to 2.08 Å. At a charge of +1, with one unpaired electron and 85% of the atoms' spin on one Au and two O, it has 6 O at 1.98 to 2.24 Å, where Ga had 6 O at 1.94 to 2.08 Å. At a charge of −2, it has 3 O at 2.03 to 2.47 Å, where Ga had 6 O at 1.94 to 2.08 Å (of which 3 O are now 2.54 to 2.99 Å away), and lies 1.0 Å off the site. At a charge of +2, it has 6 O at 1.98 to 2.01 Å, where Ga had 6 O at 1.94 to 2.08 Å.", "The defect's own relaxation in HSE06 gained 0.07 eV at +2, 0.05 eV at +1, 0.05 eV at 0, 0.04 eV at −1 and 0.06 eV at −2.", "At a charge of +1 the defect can capture an electron from the conduction-band bottom, which frees 2.20 eV. The atoms then move, by 2.4 amu^½ Å in mass-weighted distance, and give 1.24 eV to phonons, so the emission peaks at 0.96 eV. Of that relaxation, 0.35 eV is the correction for the cell's size, mostly for the ions' polarisation beyond it. The motion and its forces are only those within the cell. By the forces that set off that motion, the phonons' mean energy is 63 meV, and so the Huang–Rhys factor is 19. That makes the band 0.66 eV wide at half its height in the cold, and 0.72 eV at 300 K. The two states' parabolas cross 0.19 eV up, which is the classical barrier to capture without light. Any error in HSE06's gap passes into these energies. Stiff modes rule the phonons' mean energy, so the Huang–Rhys factor is a lower bound. This isn't the light of a transition within Au's own d or f shells, which wasn't calculated. In our one test, HSE06 put the emission of C in GaN 0.6 eV too low.", "At a charge of +2 at least one starting structure didn't settle, or rearranged the whole cell, and is left out. Where Au has a partly filled d or f shell, its levels are less sure, since its starting structures and spins come from semilocal functionals, and a hybrid too can misplace such a shell.", "The levels on the other site are only for information, and are from r²SCAN's energies in the first supercell, counted from HSE06's valence-band top. On Ga1 it costs 0.79 eV more in mid-gap, and has (+2/+1) at 0.74 eV; (+1/0) at 1.54 eV; (0/−1) at 2.97 eV; (−1/−2) at 3.23 eV, though that isn't settled. On Ga1 the levels aren't settled, since not every starting structure settled in the search for a distortion that traps a hole there. So a lower state on another site may have been missed.", "Each charge's spin was chosen at a k-point that splits degenerate levels, and in PBEsol unless another came close there, so a higher one may be the true one. An electron that might trap itself beside it wasn't sought. Only the nearest neighbours are listed, so longer bonds may be left out. An element's sites are numbered in the order in which the structure lists them.", "In r²SCAN another spin lay about as low at a charge of 0. The hybrid may not have been run with that spin, so such a charge may be more stable than it seems here.", "HSE06 often makes so wide a gap too narrow, by a few tenths of an eV or, in the widest, by over 2 eV, so levels may lie further from one edge or both than is given, and one just inside the true gap may be missed.", "The functionals r²SCAN and HSE06 agree that this defect can turn positive (a donor level) or negative (an acceptor level), and that it is stable at a charge of +2, +1, 0, −1 and −2. A level counts here however deep it is, and needn't dope the crystal. Of the levels that can be compared, (+1/0) differs most: r²SCAN and HSE06 put it 54% and 48% of the way up their gaps, and differ by 6% of the gap. These results aren't independent: the hybrid starts from r²SCAN's structures and spins and tries no other charge, and r²SCAN takes HSE06's band edges. The defect wasn't calculated in DD-RSH-CAM.", "Across a series of dopants on Ga's site in this crystal, r²SCAN and HSE06 agree on the trend of the levels that both give as values. Among 8 dopants, 25 pairs of those levels have the same charges and lie at least 5% of the gap apart in some functional, and both put 25 of these pairs in the same order. That leaves out any level that one of them doesn't settle, on which they may agree less. On whether a dopant can turn positive, negative, both or neither anywhere in the gap, they agree for 9 of the 10 whose stable charges both give. DD-RSH-CAM has too few of those levels to be compared."]}, "run_times": {"this_property": ["Our DFT code, r²SCAN single point (10 atoms, 96 k-points): 14 s on 4 vCPUs (Intel Xeon).", "Our DFT code, HSE06 single point with band energies (10 atoms, 72 k-points, bands at 5 k-points): 32 s on 16 vCPUs (Intel Xeon).", "Our DFT code, r²SCAN single point with band energies (10 atoms, 200 k-points, bands at 4 k-points): 5 s on 4 vCPUs (Intel Xeon).", "Our DFT code, r²SCAN DFPT Γ-point phonons, permittivity and Born charges with their ground state (10 atoms, 96 k-points, further k-points of its own for the field's response): 20 s on 16 vCPUs (Intel Xeon).", "pydefect, finite-size charge corrections, 76 runs: 2 to 4 s each on 4 vCPUs, summing to 3.5 min.", "Its runs, timed or not, include those on the perfect crystal, and the semilocal search for the defect's structures."]}}